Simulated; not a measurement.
{"formula": "MgZn3Se4", "space_group": "P-43m", "property": "point defect", "of": {"defect": "F on Se's site"}, "method": {"name": "r²SCAN supercell at one k-point, searched from several starting structures in PBEsol, corrected for its size, and set against HSE06's band edges, with the energies of the states that are stable or nearly so from a larger supercell of 96 atoms", "program": "VASP 6.6.1, with our DFT code for the band edges and the permittivity, and pydefect 0.10.1 for the correction", "known_error": "Twenty donors' levels were 0.15 eV from measured ones on average, but the seven deeper than 0.1 eV were 0.4 off and the worst 1.4; formation energies were 0.5 eV off for Schottky and Frenkel pairs, nearly all in halides, and a like calculation of neutral oxygen vacancies was 0.8 eV off; those tests had no larger supercell."}, "notes": ["F₂ is taken as no richer than at 1000 K and 1 bar, and all else is at 0 K.", "The remaining notes are on the crystal's structure and ground state.", "The gap in r²SCAN is typically 20 to 30% too narrow, by our tests."], "caution": "Some of these results are doubtful; see the notes after them.", "values": {"host_band_gap_eV": 2.63, "stable_charges": [1, -1], "transition_levels": [{"charges": "+1/-1", "above_valence_band_eV": 2.2, "below_conduction_band_eV": 0.43}], "formation_energy_with_fermi_level_at_valence_band_top_eV": {"+1": 0.26, "-1": 4.66}, "formation_energy_with_fermi_level_in_mid_gap_eV": 1.57, "growth_for_these_energies": {"favours_the_defect": "most", "chemical_potentials_from_elements_at_0_K_eV": {"F": -5.13, "Se": -1.7}, "in_equilibrium_with": ["the phases into which the crystal would decompose, in its place", "elemental Zn", "solid ZnSe from the Materials Project", "solid MgF₂ from the Materials Project"]}}, "structure": {"cell": {"a": 5.738}, "sites": [["Mg", "1a", 0, 0, 0], ["Zn", "3c", 0, 0.5, 0.5], ["Se", "4e", 0.2562, 0.2562, 0.2562]], "relaxed_in": "r²SCAN", "starting_structure": "an ordered model of a disordered alloy, made by putting other elements into a structure from the Materials Project or the Crystallography Open Database and relaxing it with the learned potential PET-OMat"}, "ground_state": {"method": "r²SCAN", "program": "our DFT code", "energy_above_hull_meV_per_atom": 14, "magnetic_order": "none"}, "notes_on_the_results": {"notes": ["Charges from +1 to −3 were calculated, in a supercell of 48 atoms whose images lie 9.9 Å apart. There, at one mean-value k-point, away from Γ, VASP relaxed 19 defect structures with PBEsol, and then, with r²SCAN, the best at each charge that the defect held. A relaxation stops, often at its first step in the second functional, once it is predicted to gain under 4 meV more in the first or 8 meV in the second, and that gain is counted. One that runs out of steps may have up to 50 meV left. The size correction (after Kumagai and Oba) uses a static permittivity of 8.8.", "Aligned by the mean electrostatic potential, HSE06's valence-band top lies 0.34 eV below r²SCAN's, and its conduction-band bottom 0.17 eV above r²SCAN's, whose gap is 2.13 eV with the supercell's settings. Unless it is said below, a deep level stays put while those edges move, so its depth changes by that edge's shift.", "With r²SCAN, VASP also relaxed the states that are stable or nearly so in a larger supercell, of 96 atoms whose images lie 14.1 Å apart, and corrected them likewise. That changed their energies by −0.02 eV at +1, −0.05 eV at 0 and −0.03 eV at −1. The results include those changes, while the structures and any other state's energy are the first cell's. Counting from the valence-band top, the first cell alone gave (+1/−1) at 2.21 eV.", "The level (+1/−1) takes more than one electron at once (negative U), and there the charge 0 lies 0.38 eV higher with its electron self-trapped (and its self-interaction taken out).", "At a charge of +1, it has 1 Mg at 1.89 Å and 1 Zn at 2.06 Å, where Se had 3 Zn at 2.46 Å and 1 Mg at 2.55 Å (of which 2 Zn are now 3.48 Å away), and lies 0.7 Å off the site. At a charge of −1, it has 1 Mg at 1.86 Å and 1 Zn at 1.98 Å, where Se had 3 Zn at 2.46 Å and 1 Mg at 2.55 Å (of which 2 Zn are now 3.03 to 3.13 Å away), and lies 1.3 Å off the site, and 2 Zn atoms have moved 0.8 Å towards the defect's site.", "These energies put the crystal 14 meV per atom above its competing phases of other formulas, which is within the functional's error, so it is taken as level with them, which narrows the chemical potentials' range or fixes them.", "These further numbers aren't settled. The distortion that traps the electron costs 1.37 eV, so that its light would peak at 1.21 eV.", "With the Fermi level at the valence-band top, the formation energy is 2.83 eV at a charge of 0, 8.42 eV at −2 and 11.75 eV at −3. By these runs those charges are never stable, and in a larger cell the defect may not keep −2 and −3.", "Only the nearest neighbours are listed, so longer bonds may be left out. HSE06 often makes so wide a gap too narrow, by a few tenths of an eV or, in the widest, by over 2 eV, so levels may lie further from one edge or both than is given, and one just inside the true gap may be missed. The edges' error also passes into the formation energies of charged states, and of those with a shallow or localised carrier.", "Another form of this crystal is 2 meV per atom lower, so this one may be unstable to a distortion that this supercell can't hold."]}, "run_times": {"this_property": ["Our DFT code, r²SCAN single point (8 atoms, 54 k-points): 3 s on 4 vCPUs (AMD EPYC 9R45).", "Our DFT code, HSE06 single point (8 atoms, 54 k-points): 18 s on 16 vCPUs (AMD EPYC).", "Our DFT code, r²SCAN single point with band energies (8 atoms, 5×5×5 k-mesh, bands at 4 k-points): 8 s on 4 vCPUs (AMD EPYC).", "Our DFT code, r²SCAN DFPT Γ-point phonons, permittivity and Born charges with their ground state (8 atoms, 5×5×5 k-mesh, further k-points of its own for the field's response): 76 s on 4 vCPUs (Intel Xeon 6975P-C).", "pydefect, finite-size charge corrections, 25 runs: 2 to 3 s each on 4 vCPUs, summing to 59 s.", "Its runs, timed or not, include those on the perfect crystal, and any on an element, but not those behind its hull of competing phases."]}}